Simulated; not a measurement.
{"formula": "Rb2CuBr4", "space_group": "P4/mmm", "property": "orbital make-up of the electronic states", "method": {"name": "r²SCAN+U+rVV10 (U = 3 eV on Cu), with Löwdin's projections of the states", "program": "our DFT code", "known_error": "In our tests on eleven compounds of Cr to Ni, VASP's U, which acts on other orbitals than our DFT code's, gave the d states 1 to 9 points more of the valence edge, in one made the lowest empty state another band's, and moved the d states' centre up by up to 0.4 eV and the anion's p down by up to 0.6 in the five where those were compared, while another choice of orbitals often changes a share by 10 to 60% of itself."}, "notes": ["Our DFT code projects the states on free atoms' orbitals, made orthogonal by Löwdin's method, and our own script averages over energy, so counts and shares are approximate.", "A shell's centre is the mean energy of the middle 80% of its filled states, over all its element's atoms, and its marks are the means around their 10% and 90% points. Its count includes its share of the bonds, so a formally empty shell has one too.", "Energies are from the valence-band top, and states are counted down to −12 eV, or −17 for Rb 4p and Br 4p. A shell may have gaps between its marks, so its centre is a mean and needn't be a level. Weight in a distant band can pull a mark far out, and the centre too.", "The U lowers the filled states of the shell that it acts on and raises the empty ones, so these figures depend on its size.", "The shares of the highest filled and the lowest empty state are means over any states that are degenerate with them. Those within 0.3 eV can differ, since a flatter band nearby can outweigh that state.", "The rest of the states lies in shells that aren't named, such as most elements' outer s, or in no orbital, as between the atoms. Most metals' empty p shells aren't projected on, so their neighbours' counts and shares take in part of that weight.", "These states are calculated without spin–orbit coupling, which would split Br 4p and Rb 4p.", "The remaining notes are on the crystal's structure and ground state.", "In our tests on five chlorides and bromides, the gap in r²SCAN with a U was up to 1.5 eV too narrow.", "r²SCAN+U+rVV10 can choose the wrong magnetic order, or give one to a crystal that really has none."], "caution": "The crystal's structure or ground state is in some doubt; see the notes after the results.", "values": {"filled_shells": {"Rb 4p": {"electrons_per_atom": 6.0, "centre_eV": -9.46, "lower_mark_eV": -9.5, "upper_mark_eV": -9.4}, "Cu 3d": {"electrons_per_atom": 9.5, "centre_eV": -3.44, "lower_mark_eV": -4.5, "upper_mark_eV": -2.0}, "Br 4p": {"electrons_per_atom": 5.6, "centre_eV": -1.61, "lower_mark_eV": -3.3, "upper_mark_eV": -0.6}}, "shares_within_0.3_eV_of_the_valence_band_top_percent": {"Br 4p": 86, "Cu 3d": 13, "the rest": 1}, "shares_within_0.3_eV_of_the_conduction_band_bottom_percent": {"Br 4p": 58, "Cu 3d": 40, "the rest": 2}, "shares_of_the_highest_filled_state_percent": {"Br 4p": 88, "Cu 3d": 11, "the rest": 1}, "shares_of_the_lowest_empty_state_percent": {"Br 4p": 56, "Cu 3d": 41, "the rest": 2}}, "structure": {"cell": {"a": 7.55, "c": 4.424}, "sites": [["Rb", "2e", 0, 0.5, 0.5], ["Cu", "1a", 0, 0, 0], ["Br", "4j", 0.2276, 0.2276, 0]], "relaxed_in": "r²SCAN+U+rVV10 (U = 3 eV on Cu)", "starting_structure": "a calculated one, made by putting other elements into a structure from the Materials Project or the Crystallography Open Database and relaxing it with the learned potential PET-OMat"}, "ground_state": {"method": "r²SCAN+U+rVV10", "program": "our DFT code", "energy_above_hull_meV_per_atom": 19, "magnetic_order": "antiferromagnetic"}, "notes_on_the_results": {"notes": ["The highest energy at which Rb 4p holds most of the states is −9.33 eV, and the next band begins 4.35 eV above that.", "The remaining notes are on the crystal's structure and ground state.", "Another structure of this formula, one built by analogy in space group Cmce, lies 14 meV per atom below the crystal.", "The electrons with a U may settle in several states, and this is the lowest that a search found in this cell."]}, "run_times": {"this_property": ["Our DFT code, r²SCAN+U+rVV10 single point with density of states (14 atoms, 4×4×4 k-mesh, 8×8×8 k-mesh for the density of states, spin-polarised): 31 s on 16 vCPUs (AMD EPYC)."]}}